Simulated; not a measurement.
{"formula": "Bi12TiO20", "space_group": "I23", "property": "the elastic constants, and the bulk, shear and Young's moduli", "method": {"name": "small strains, starting from the crystal as relaxed in optB86b-vdW", "program": "VASP 6.6.1", "run_in": "optB86b-vdW", "as_run": ["VASP strained the relaxed crystal, in optB86b-vdW."], "in_general": "The cell is strained slightly along each independent direction, its atoms are relaxed, and the elastic constants are read from the stresses, in the ground state's own method and magnetic order. The moduli are Hill's means for a dense polycrystal at 0 K. They say how a perfect crystal gives at first, and nothing of when it yields or breaks. Our DFT code, VASP or ABINIT gives the forces and stresses, and our own scripts fit the constants to them. Outside our DFT code they also relax the atoms, and they correct VASP's stress for its cutoff."}, "notes": ["VASP strained the relaxed crystal, in optB86b-vdW."], "values": {"bulk_modulus_in_GPa": 61, "shear_modulus_in_GPa": 33, "Young's_modulus_in_GPa": 84}, "structure": {"cell": {"a": 10.189}, "sites": [["Bi", "24f", 0.0138, 0.1763, 0.3193], ["Ti", "2a", 0, 0, 0], ["O", "8c", 0.1938, 0.1938, 0.1938], ["O", "8c", 0.3962, 0.3962, 0.3962], ["O", "24f", 0.012, 0.3676, 0.7545]], "relaxed_in": "optB86b-vdW", "starting_structure": "a calculated one from the Materials Project"}, "notes_on_the_results": {"notes": ["Elastic constants in GPa (atoms relaxed under strains of about 1%): C₁₁ = 126, C₁₂ = 28.4, C₄₄ = 25.6.", "A polycrystal, by Hill's mean: bulk modulus 60.8 GPa, shear modulus 33.2 GPa, Young's modulus 84.2 GPa, Poisson's ratio 0.27."]}, "run_times": {"this_calculation": ["The learned potential PET-OMat, finite-difference Hessian to precondition DFT's relaxation, 3 runs (33 atoms): 5 to 10 s each on 4 vCPUs (AMD EPYC), summing to 25 s.", "VASP, optB86b-vdW relaxation in a fixed cell for the elastic constants, 3 runs (33 atoms, 32 k-points): from 4.6 min (2 steps) to 19 min (4 steps) on 32 vCPUs, summing to 40 min.", "Together these used 21 vCPU-hours."]}}